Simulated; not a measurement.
{"formula": "YZr3Ir2", "space_group": "Pmc2_1", "property": "Bader charges", "method": {"name": "r²SCAN, with Bader's analysis of the density", "program": "our DFT code", "known_error": "In our tests on over 100 crystals, our DFT code's and VASP's mean charges of an element differed by 0.01 e in the median, and by about 0.3 e at most, in perchlorates, where our DFT code's match a calculation with all the electrons."}, "notes": ["Sites are numbered by element in the order of the structure's list, and are given only where an element's atoms differ by 0.05 e or more.", "A Bader charge is not an oxidation state: in a salt it's usually smaller, and in an alloy it also counts how the atoms share the space.", "Our own script averages the atoms' charges, and gives any maximum of the density on a bond between two like atoms of a non-metal or metalloid to those atoms.", "Electrons between the atoms, as in an electride, count as an atom's unless the density has a maximum there.", "The values leave out spin–orbit coupling."], "structure": {"cell": {"a": 4.561, "b": 8.225, "c": 6.841}, "sites": [["Y", "2a", 0, 0.0722, 0], ["Zr", "2a", 0, 0.3373, 0.363], ["Zr", "2b", 0.5, 0.1741, 0.6559], ["Zr", "2b", 0.5, 0.4238, 0.019], ["Ir", "2a", 0, 0.3421, 0.753], ["Ir", "2b", 0.5, 0.172, 0.2661]], "relaxed_in": "r²SCAN", "starting_structure": "a calculated one from the Alexandria database"}, "values": {"mean_charges_e": {"Y": 1.55, "Zr": 1.42, "Ir": -2.9}, "charges_of_unlike_sites_e": {"Zr1": 1.43, "Zr2": 1.37, "Zr3": 1.45}, "mean_basin_volumes_Å3": {"Y": 15.8, "Zr": 15.7, "Ir": 32.7}}, "ground_state": {"method": "r²SCAN", "program": "our DFT code", "energy_above_hull_meV_per_atom": 19, "magnetic_order": "none"}, "run_times": {"this_property": ["Our DFT code, r²SCAN single point with Bader charges (12 atoms, 360 k-points): 24 s on 16 vCPUs (AMD EPYC)."]}}